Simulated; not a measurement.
{"formula": "Ba12Au5O2", "space_group": "C2/m", "property": "relaxed structure and formation energy", "method": {"name": "r²SCAN", "program": "dft", "known_error": "On alloys and other crystals with few anions or none in our tests, it missed measured formation enthalpies by 0.05 eV per atom and volumes by 1.5% on average. Its competing phases and elements may have used any of our builds. Put on one zero, their energies agreed within 0.13 meV per atom in nine of ten, but about one magnetic run in fifty ended in another state."}, "notes": ["DFT took every step of the relaxation. No distortion of lower symmetry was looked for, except any that an order of spins or orbitals brings, so the crystal may be unstable against one.", "The values with spin–orbit coupling rest on a further run, with no atom moved. All the others leave it out.", "The hull is built from a list of measured and predicted phases of these elements, in the same method. Most of those were relaxed by a learned potential and then loosely by DFT, which in a few left the potential's cell as it was.", "In our tests the cohesive energies of 22 transition metals missed by 0.4 eV per atom on average, and a compound carries its elements' errors in proportion.", "The states at the Fermi level are averaged over about 0.1 eV.", "A label such as Ba1 counts that element's sites, in the structure's order.", "The formation energy is relative to bcc Ba, fcc Au and O₂ molecules."], "structure": {"cell": {"a": 17.03, "b": 9.016, "c": 10.604, "beta": 108.26}, "sites": [["Ba", "4i", 0.0042, 0, 0.689], ["Ba", "4i", 0.497, 0, 0.7499], ["Ba", "8j", 0.1484, 0.2723, 0.5712], ["Ba", "8j", 0.1555, 0.2503, 0.0801], ["Au", "2a", 0, 0, 0], ["Au", "4i", 0.2962, 0, 0.655], ["Au", "4i", 0.3078, 0, 0.148], ["O", "4h", 0, 0.1798, 0.5]], "relaxed_in": "r²SCAN", "before_relaxation": {"source": "a calculated one from the Alexandria database", "space_group": "C2/m", "cell": {"a": 17.258, "b": 9.132, "c": 10.682, "beta": 108.09}, "sites": [["Ba", "4i", 0.002, 0, 0.6883], ["Ba", "4i", 0.4971, 0, 0.7521], ["Ba", "8j", 0.1487, 0.2728, 0.5728], ["Ba", "8j", 0.1538, 0.251, 0.0782], ["Au", "2a", 0, 0, 0], ["Au", "4i", 0.2963, 0, 0.6542], ["Au", "4i", 0.3062, 0, 0.1475], ["O", "4h", 0, 0.1808, 0.5]]}}, "values": {"formation_energy_eV_per_atom": -0.951, "energy_above_hull_meV_per_atom": 73, "cohesive_energy_eV_per_atom": 3.44, "band_gap_eV": 0.0, "states_at_fermi_level_per_eV_per_atom": 0.73, "unenhanced_sommerfeld_coefficient_mJ_per_K2_per_mol_of_atoms": 1.73, "density_g_per_cm3": 5.72, "volume_Å3_per_atom": 40.7, "magnetic_order": "none", "formation_energy_with_spin_orbit_eV_per_atom": -0.949, "band_gap_with_spin_orbit_eV": 0.0, "states_at_fermi_level_with_spin_orbit_per_eV_per_atom": 0.76, "dimensions_of_bonding": 3, "is_polar": false, "nearest_neighbours_Å": {"Ba–O": 2.54, "Ba–Au": 3.16}, "neighbours": {"Ba1": "2 O at 2.56 Å (79° apart) and 1 Au at 3.32 Å", "Ba2": "2 Au at 3.16 and 3.25 Å (178° apart) and 8 Ba at 4.08 to 4.32 Å", "Ba3": "1 O at 2.54 Å, 3 Au (1 at 3.43 and 2 at 3.50 Å) and 7 Ba at 3.94 to 4.21 Å", "Ba4": "4 Au at 3.34 to 3.50 Å and 4 Ba at 4.08 to 4.32 Å", "Au1": "6 Ba (2 at 3.32 and 4 at 3.38 Å) [octahedron, angles 84 to 96°]", "Au2": "7 Ba at 3.25 to 3.50 Å", "Au3": "7 Ba (1 at 3.16, 2 at 3.34 and 4 at 3.50 Å)", "O": "4 Ba (2 at 2.54 and 2 at 2.56 Å)"}, "lowest_mixture_of_other_formulas": [{"formula": "Ba2Au", "space_group": "Fd-3m", "share_of_atoms": 0.789, "formation_energy_eV_per_atom": -0.562, "structure_is_from": "Alexandria"}, {"formula": "BaO", "space_group": "Fm-3m", "share_of_atoms": 0.21, "formation_energy_eV_per_atom": -2.759, "structure_is_from": "the Materials Project"}], "energy_above_that_mixture_meV_per_atom": 73, "lower_form_from_a_second_start": {"space_group": "C2/m", "cell": {"a": 18.189, "b": 8.369, "c": 10.202, "beta": 106.07}, "sites": [["Ba", "4i", -0.0071, 0, 0.6687], ["Ba", "4i", 0.4985, 0, 0.6846], ["Ba", "8j", 0.1648, 0.2519, 0.5923], ["Ba", "8j", 0.1485, 0.2459, 0.0683], ["Au", "2a", 0, 0, 0], ["Au", "4i", 0.3167, 0, 0.6596], ["Au", "4i", 0.3079, 0, 0.1493], ["O", "4h", 0, 0.27, 0.5]]}}, "notes_on_the_results": {"notes": ["Started from a learned potential's guess instead, DFT relaxes the crystal into another form, with space group C2/m and 39.27 Å³ per atom, which is 4 meV per atom lower. That form is ferromagnetic, with moments of up to 0.07 μB within atomic spheres.", "Neighbours in that form: Ba1 has 2 O at 2.87 Å (104° apart) and 1 Au at 3.35 Å. Ba2 has 2 O at 2.70 Å (91° apart) and 2 Au at 3.25 and 3.46 Å. Ba3 has 1 O at 2.89 Å, 3 Au (1 at 3.28 and 2 at 3.39 Å) and 8 Ba at 3.94 to 4.22 Å. Ba4 has 4 Au at 3.31 to 3.46 Å and 2 Ba at 4.12 Å. Au1 has 6 Ba (4 at 3.31 and 2 at 3.35 Å) [octahedron, angles 77 to 103°]. Au2 and Au3 have 7 Ba at 3.25 to 3.46 Å. O has 6 Ba (2 at 2.70, 2 at 2.87 and 2 at 2.89 Å) [OBa₆ octahedron, angles 76 to 98°]. The shortest Ba–Ba distance is 3.52 Å.", "The other values and the later notes are of the crystal, and not of that form.", "Another structure of this formula, one from Alexandria in space group C2/m too but with its atoms arranged differently, lies 6 meV per atom below the crystal. That structure has a formation energy of −0.957 eV per atom and 40.7 Å³ per atom, and is listed with 19 atoms in its primitive cell. On its own mesh of k-points, that structure's gap is zero in r²SCAN (a full calculation may find another magnetic order).", "The relaxation ended with a net 0.49 μB in its cell of 19 atoms, which counts as only a trace, so the final run had no spin."]}, "run_times": {"relaxation_and_ground_state": ["The learned potential PET-MAD, first guess at the structure, which DFT may not use (19 atoms): 11 s on 4 vCPUs (AMD EPYC).", "r²SCAN single point, 2 runs (19 atoms, 15 k-points, spin-polarised): 1.7 to 2.6 min each on 4 vCPUs (Intel Xeon).", "r²SCAN single point, 11 runs (light settings): from 14 s (19 atoms, 48 k-points) to 5.8 min (38 atoms, 24 k-points, spin-polarised) on 16 vCPUs (Intel Xeon), summing to 21 min.", "r²SCAN relaxation, 10 runs: from 40 s (19 atoms, 48 k-points, 4 steps) to 14 min (38 atoms, 72 k-points, spin-polarised, 5 steps) on 16 vCPUs (Intel Xeon), summing to 48 min.", "r²SCAN single point with band energies (19 atoms, 72 k-points, bands at 116 k-points): 53 s on 16 vCPUs (AMD EPYC).", "r²SCAN single point with density of states (19 atoms, 30 k-points, 240-point k-mesh for the density of states): 41 s on 16 vCPUs (Intel Xeon).", "r²SCAN+SOC single point with density of states (19 atoms, 30 k-points, 240-point k-mesh for the density of states): 3.0 min on 16 vCPUs (Intel Xeon).", "Together these used 20 vCPU-hours."]}}